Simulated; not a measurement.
{"material": "amorphous SiO₂/largely crystalline HfO₂ with an oxide layer of 50% Dy and 50% Sr", "family": "dipole layers between amorphous silica and largely crystalline hafnia", "design": {"dopant": "Dy", "codopant": "Sr", "share": 50}, "added_cations_1e14_per_cm2": {"Dy": 3.63, "Sr": 3.63}, "method": "Learned potentials made this structure. NEP89 quenched the two films, and PET-MAD relaxed them, and then, with every mass set to 25 u, melted the middle of the stack at 5000 K, held it at 3200 K for 4.5 ps, cooled it to 1400 K in 9 ps and then to 100 K, and relaxed it. r²SCAN in our DFT code at 500 eV (PAW, Γ point, dipole correction) then relaxed it for up to 12 steps, towards 0.12 eV/Å. Atoms tagged 0 stayed where the potentials put them, and those tagged 2 moved as one body. The undoped stacks' and crystalline oxides' values were calculated beforehand in our DFT code, with the same PAW files. A threshold shift is the vacuum step of a blank, which is the same stack with a layer of HfO₂, less this stack's. The learned potential is poor for open 4f shells, so it melted Y in place of Dy, and only the DFT relaxation tells the two apart. There Dy is trivalent, with its 4f electrons held in the core, so their levels are left out of the gap.", "check_against_measurements": "This method missed its check: for six elements, differences between mean shifts were 0.32 V off, where 0.25 was allowed and predicting no change gives 0.44. That supports a large change's direction, and not its size. The other quantities are unchecked. Measured with Dy alone, in other stacks: about −0.25 V from a 1 nm cap, of which an unknown share reached the interface (Van Elshocht et al., Journal of Vacuum Science and Technology B 27, 209, 2009). Measured with Sr alone, in other stacks: the most negative of five caps of unknown dose (Kirsch et al., Applied Physics Letters, 2008), whose shifts were 0.25 to 0.6 V in size (Sivasubramani et al., VLSI Symposium 2007).", "limits": "There is no silicon channel, gate metal or fixed charge, and the layer was put at the interface by hand. The potentials have no explicit long-range electrostatics. PET-MAD's energies favour large dipoles more than r²SCAN's do, so it probably exaggerates differences between layers. The slab's free faces can set its gap. The melt's height is fixed by an assumed volume for each oxide, which the added thickness mostly repeats.", "note": "This is one small glass. Its step scatters from glass to glass by 0.6 to 1.2 V, depending on the layer, so only the mean of many is a prediction. A state's shares are as our DFT code divides it among the atoms, and another division would give other shares.", "caution": "Some of these results are doubtful; see the notes after them.", "zero_of_the_shifts": "The blank only adds HfO₂ to HfO₂, which should shift nothing, yet its vacuum step lies 0.26 ± 0.05 V from that of the stack with no layer, for an unknown cause. So the zero of these shifts is unsure by about that much, and those from the blank were mostly more negative than the measured ones.", "threshold_shift_of_all_cells_V": {"mean": -0.905, "standard_error": 0.085, "cells": 127, "mean_from_the_stack_with_no_layer": -0.65}, "r2SCAN": {"vacuum_step_hafnia_less_silica_eV": 1.099, "slab_gap_eV": 3.002, "highest_filled_state_shares": {"O": 0.96, "Si": 0.0, "Hf": 0.04, "Sr": 0.0, "Dy": 0.0}, "lowest_empty_state_shares": {"O": 0.69, "Si": 0.27, "Hf": 0.0, "Sr": 0.03, "Dy": 0.01}, "threshold_shift_V": -2.375, "largest_force_left_eV_per_angstrom": 0.115, "dopants": {"Dy": {"effective_coordination_number": 5.69, "oxygen_bond_angstrom": 2.284, "share_of_its_oxygens_on_Si": 0.47, "share_of_its_oxygens_on_Hf": 0.58}, "Sr": {"effective_coordination_number": 6.01, "oxygen_bond_angstrom": 2.603, "share_of_its_oxygens_on_Si": 0.54, "share_of_its_oxygens_on_Hf": 0.58}}, "Si_O_Si_bridges": 42, "oxygens_on_one_Si": 12, "O_O_bonds": 0}, "structure_from_the_learned_potentials": {"cell_angstrom": [10.5, 10.5, 29.0], "elements": "O O O O O O Si O Si Si Si O O O O O Si Si Si O O O O O O Si Si Si O O O Si O O O O Si O O O O Si O O O O Si Si O O Si Si O O Si O O O O O Si Si Si Si O O O Si O O O Si O O Hf O O Hf Hf Hf O O O Hf O O O O Hf O O O Hf O O Hf O O O O Hf O Hf O O Hf O O O O O O Hf Hf Hf O Hf Hf O O O Hf Hf O Hf O O O Hf O Hf O O O O O O O O Hf Hf O O Hf O O O O O Sr O Sr Dy Sr Dy O Dy Sr Dy O O O", "tags": "010001100100101110101101100111011110100001101111011100001100000110101010222211121121122122122121222111221222211122111111122211121211212121222211111111111111111111", "positions_angstrom": [[2.609, 7.785, 8.178], [8.672, 6.018, 11.956], [5.663, 5.964, 8.395], [4.306, 8.141, 6.23], [8.296, 1.01, 6.067], [0.167, 9.137, 12.815], [6.745, 10.415, 11.99], [8.242, 5.737, 7.39], [5.286, 4.387, 8.329], [7.644, 5.258, 12.986], [10.488, 8.053, 6.344], [6.395, 3.799, 7.32], [2.806, 2.391, 14.411], [2.153, 3.563, 5.61], [5.318, 3.864, 9.891], [1.437, 1.518, 9.596], [3.758, 3.643, 13.991], [8.825, 5.439, 5.904], [1.314, 8.096, 9.076], [3.838, 4.085, 7.667], [3.979, 0.98, 9.61], [4.06, 3.619, 12.362], [0.274, 1.742, 5.9], [6.819, 1.396, 12.495], [9.798, 8.018, 10.608], [6.728, 1.001, 6.397], [0.624, 3.317, 6.144], [4.644, 9.064, 14.01], [7.68, 6.881, 9.695], [9.913, 0.222, 10.7], [6.477, 1.127, 8.025], [5.439, 0.436, 9.11], [9.886, 5.43, 9.644], [6.226, 10.355, 10.401], [3.544, 8.121, 13.285], [6.797, 8.0, 7.414], [0.238, 4.077, 9.255], [1.538, 8.068, 5.826], [9.853, 0.628, 8.094], [2.889, 5.972, 6.155], [6.051, 10.086, 5.973], [2.134, 5.607, 10.918], [9.829, 2.801, 9.749], [4.785, 4.361, 5.25], [3.825, 5.743, 10.931], [1.678, 4.378, 9.966], [2.508, 0.486, 10.207], [10.329, 1.257, 9.522], [9.567, 6.902, 5.606], [7.546, 6.05, 14.39], [9.643, 9.365, 11.584], [9.056, 6.548, 10.489], [9.976, 4.324, 5.574], [4.895, 9.647, 8.295], [7.15, 6.618, 8.207], [6.222, 2.207, 5.413], [2.641, 0.249, 11.774], [1.704, 7.08, 10.3], [7.487, 4.775, 5.141], [0.604, 3.731, 7.698], [3.409, 4.463, 6.133], [5.507, 8.925, 6.976], [6.265, 3.812, 5.699], [4.91, 4.532, 11.338], [5.568, 9.491, 12.712], [0.049, 7.833, 7.996], [8.355, 3.903, 13.58], [2.859, 7.511, 6.595], [3.204, 5.052, 14.615], [9.984, 9.557, 5.995], [1.839, 9.541, 9.647], [9.77, 0.587, 6.488], [8.786, 3.601, 21.845], [1.794, 8.852, 21.852], [7.037, 10.265, 22.33], [3.537, 1.206, 23.859], [0.089, 0.023, 20.161], [6.31, 9.968, 16.38], [1.766, 0.56, 19.05], [5.288, 2.353, 23.433], [3.247, 4.051, 17.266], [6.946, 10.223, 20.064], [3.542, 8.897, 23.81], [2.881, 9.06, 16.623], [5.179, 3.331, 14.78], [1.79, 6.13, 22.042], [7.04, 6.456, 23.854], [5.475, 8.385, 15.243], [7.038, 5.015, 22.329], [1.789, 3.602, 21.848], [5.826, 4.418, 17.846], [5.292, 3.599, 21.846], [3.538, 10.265, 22.334], [10.455, 1.057, 14.838], [8.788, 8.85, 21.848], [9.703, 3.006, 19.939], [0.04, 6.456, 23.857], [5.287, 0.878, 22.045], [7.039, 1.207, 23.855], [0.341, 6.187, 15.073], [9.595, 6.063, 18.697], [1.976, 0.895, 16.837], [8.788, 2.353, 23.43], [3.54, 3.648, 23.804], [6.13, 1.555, 16.71], [1.791, 7.601, 23.434], [1.789, 0.88, 22.044], [0.038, 1.208, 23.857], [3.54, 6.454, 23.855], [0.665, 2.344, 18.739], [0.925, 6.109, 17.959], [3.573, 5.186, 20.163], [0.039, 10.266, 22.333], [3.539, 5.015, 22.328], [9.276, 4.877, 15.408], [10.484, 4.936, 20.222], [5.138, 0.494, 19.507], [1.91, 5.33, 16.406], [7.665, 9.248, 17.487], [3.119, 7.09, 16.549], [3.515, 1.88, 18.799], [5.29, 7.602, 23.43], [1.789, 2.352, 23.432], [0.038, 8.898, 23.808], [7.224, 2.933, 17.97], [3.41, 10.319, 20.23], [8.506, 2.997, 16.257], [8.789, 0.877, 22.042], [4.304, 3.798, 19.04], [5.287, 8.85, 21.846], [8.84, 9.874, 19.139], [9.404, 7.931, 19.2], [5.29, 6.127, 22.04], [5.862, 2.376, 19.432], [7.036, 8.898, 23.805], [1.513, 5.607, 12.354], [7.039, 3.649, 23.806], [8.656, 5.894, 16.919], [0.036, 3.649, 23.804], [0.038, 5.017, 22.33], [8.789, 7.602, 23.433], [8.79, 6.129, 22.042], [8.478, 1.702, 19.02], [0.053, 1.821, 16.633], [8.452, 4.25, 18.986], [4.606, 10.061, 17.664], [1.91, 9.173, 18.293], [8.092, 9.489, 12.052], [3.95, 10.317, 14.86], [4.149, 8.311, 10.874], [6.222, 5.095, 12.133], [2.182, 7.262, 19.835], [3.861, 1.971, 16.431], [5.401, 5.882, 15.857], [1.784, 0.421, 13.86], [1.526, 9.066, 15.162], [1.469, 7.332, 13.636], [9.499, 9.236, 15.554], [7.174, 2.142, 14.501], [0.465, 3.846, 16.148], [9.929, 0.117, 17.516], [7.472, 0.023, 14.915]]}, "structure_after_r2SCAN": {"cell_angstrom": [10.5, 10.5, 29.0], "elements": "O O O O O O Si O Si Si Si O O O O O Si Si Si O O O O O O Si Si Si O O O Si O O O O Si O O O O Si O O O O Si Si O O Si Si O O Si O O O O O Si Si Si Si O O O Si O O O Si O O Hf O O Hf Hf Hf O O O Hf O O O O Hf O O O Hf O O Hf O O O O Hf O Hf O O Hf O O O O O O Hf Hf Hf O Hf Hf O O O Hf Hf O Hf O O O Hf O Hf O O O O O O O O Hf Hf O O Hf O O O O O Sr O Sr Dy Sr Dy O Dy Sr Dy O O O", "tags": "010001100100101110101101100111011110100001101111011100001100000110101010222211121121122122122121222111221222211122111111122211121211212121222211111111111111111111", "positions_angstrom": [[2.609, 7.785, 8.178], [8.698, 6.035, 11.897], [5.663, 5.964, 8.395], [4.306, 8.141, 6.23], [8.296, 1.01, 6.067], [0.144, 9.12, 12.729], [6.735, 10.386, 11.939], [8.242, 5.737, 7.39], [5.286, 4.387, 8.329], [7.611, 5.277, 12.875], [10.488, 8.053, 6.344], [6.395, 3.799, 7.32], [2.744, 2.391, 14.274], [2.153, 3.563, 5.61], [5.33, 3.822, 9.851], [1.428, 1.533, 9.556], [3.706, 3.636, 13.876], [8.825, 5.439, 5.904], [1.306, 8.107, 9.082], [3.838, 4.085, 7.667], [3.971, 0.991, 9.57], [4.031, 3.603, 12.248], [0.274, 1.742, 5.9], [6.829, 1.394, 12.342], [9.819, 8.04, 10.516], [6.728, 1.001, 6.397], [0.624, 3.317, 6.144], [4.564, 9.037, 13.863], [7.683, 6.898, 9.679], [9.886, 0.247, 10.679], [6.477, 1.127, 8.025], [5.435, 0.44, 9.106], [9.896, 5.454, 9.584], [6.233, 10.303, 10.342], [3.504, 8.081, 13.103], [6.797, 8.0, 7.414], [0.237, 4.086, 9.246], [1.538, 8.068, 5.826], [9.853, 0.628, 8.094], [2.889, 5.972, 6.155], [6.051, 10.086, 5.973], [2.141, 5.597, 10.871], [9.82, 2.82, 9.739], [4.785, 4.361, 5.25], [3.823, 5.734, 10.832], [1.695, 4.392, 9.889], [2.497, 0.501, 10.177], [10.322, 1.277, 9.516], [9.567, 6.902, 5.606], [7.485, 6.078, 14.254], [9.621, 9.368, 11.521], [9.077, 6.567, 10.442], [9.976, 4.324, 5.574], [4.895, 9.647, 8.295], [7.15, 6.618, 8.207], [6.222, 2.207, 5.413], [2.61, 0.266, 11.732], [1.718, 7.1, 10.304], [7.487, 4.775, 5.141], [0.604, 3.731, 7.698], [3.409, 4.463, 6.133], [5.507, 8.925, 6.976], [6.265, 3.812, 5.699], [4.895, 4.528, 11.27], [5.53, 9.468, 12.602], [0.049, 7.833, 7.996], [8.29, 3.901, 13.434], [2.859, 7.511, 6.595], [3.155, 5.056, 14.462], [9.984, 9.557, 5.995], [1.818, 9.568, 9.593], [9.77, 0.587, 6.488], [8.586, 3.526, 21.596], [1.593, 8.777, 21.603], [6.837, 10.191, 22.082], [3.337, 1.131, 23.61], [-0.082, -0.031, 19.93], [6.221, 9.942, 16.182], [1.593, 0.497, 18.828], [5.088, 2.278, 23.184], [3.137, 3.97, 17.073], [6.774, 10.141, 19.825], [3.342, 8.822, 23.562], [2.824, 8.997, 16.465], [5.133, 3.332, 14.64], [1.59, 6.055, 21.794], [6.839, 6.382, 23.606], [5.366, 8.341, 15.099], [6.838, 4.941, 22.08], [1.589, 3.527, 21.599], [5.695, 4.374, 17.694], [5.091, 3.524, 21.597], [3.338, 10.19, 22.085], [10.306, 1.016, 14.643], [8.588, 8.775, 21.6], [9.545, 2.925, 19.737], [-0.16, 6.382, 23.608], [5.087, 0.804, 21.796], [6.839, 1.132, 23.606], [0.286, 6.157, 14.909], [9.475, 5.999, 18.499], [1.853, 0.86, 16.585], [8.587, 2.279, 23.181], [3.34, 3.573, 23.556], [6.057, 1.517, 16.451], [1.591, 7.526, 23.186], [1.589, 0.805, 21.795], [-0.162, 1.133, 23.608], [3.34, 6.38, 23.606], [0.503, 2.287, 18.515], [0.81, 6.047, 17.768], [3.388, 5.132, 19.922], [-0.162, 10.192, 22.084], [3.339, 4.941, 22.08], [9.229, 4.831, 15.238], [10.324, 4.848, 19.99], [4.966, 0.425, 19.354], [1.826, 5.277, 16.24], [7.574, 9.2, 17.262], [3.055, 7.03, 16.417], [3.341, 1.819, 18.623], [5.089, 7.527, 23.182], [1.589, 2.278, 23.184], [-0.162, 8.823, 23.559], [7.087, 2.878, 17.779], [3.215, 10.219, 19.986], [8.429, 2.948, 16.074], [8.588, 0.802, 21.794], [4.159, 3.732, 18.862], [5.087, 8.776, 21.597], [8.688, 9.804, 18.946], [9.284, 7.87, 18.979], [5.089, 6.053, 21.791], [5.715, 2.288, 19.188], [6.836, 8.824, 23.556], [1.482, 5.527, 12.278], [6.839, 3.575, 23.558], [8.562, 5.843, 16.718], [-0.164, 3.574, 23.555], [-0.162, 4.942, 22.081], [8.589, 7.527, 23.185], [8.589, 6.054, 21.794], [8.325, 1.622, 18.792], [-0.099, 1.783, 16.447], [8.312, 4.181, 18.763], [4.5, 10.056, 17.452], [1.774, 9.118, 18.064], [8.068, 9.433, 11.972], [3.87, 10.29, 14.686], [4.182, 8.286, 10.755], [6.207, 5.144, 12.0], [2.039, 7.228, 19.631], [3.764, 1.908, 16.286], [5.348, 5.849, 15.742], [1.701, 0.418, 13.805], [1.47, 9.012, 15.008], [1.428, 7.317, 13.505], [9.417, 9.155, 15.383], [7.102, 2.118, 14.372], [0.394, 3.792, 15.943], [9.83, 0.056, 17.326], [7.364, -0.04, 14.689]]}, "notes_on_the_results": {"known_limit": "Where our DFT code holds a lanthanide's 4f shell in the core, it uses pslibrary's PAW files with an added f projector. That projector was set by agreement with VASP, so a repeat in VASP isn't wholly independent. "}, "run_times": ["melt and quench of 2 cells with the learned potential PET-MAD, 64 runs (162 atoms): 2,756 to 5,917 s each on 4 vCPUs (AMD EPYC, Intel Xeon).", "r²SCAN relaxation in our DFT code, 128 runs (162 atoms): 117 to 657 s each on 16 vCPUs (AMD EPYC, Intel Xeon).", "HSE06 single point in our DFT code, 3 runs (162 atoms): 577 to 1,061 s each on 16 vCPUs (AMD EPYC, Intel Xeon)."]}